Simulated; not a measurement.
{"formula": "Ca4PtO6", "space_group": "R-3c", "property": "relaxed structure and formation energy", "method": {"name": "r²SCAN", "program": "dft", "known_error": "On oxides and halides in our tests, it missed measured formation enthalpies by 0.07 eV per atom and volumes by 1% on average. Its competing phases and elements may have used one too. Put on one zero, their energies agreed within 0.13 meV per atom in nine of ten, but about one magnetic run in fifty ended in another state."}, "notes": ["A learned potential took the relaxation's first steps, and DFT finished it. No distortion of lower symmetry was looked for, except any that an order of spins or orbitals brings, so the crystal may be unstable against one.", "The values with spin–orbit coupling rest on a further run, with no atom moved. All the others leave it out.", "The hull is built from a list of measured and predicted phases of these elements, in the same method. Most of those were relaxed by a learned potential and then loosely by DFT, which in a few left the potential's cell as it was.", "In our tests the cohesive energies of 22 transition metals missed by 0.4 eV per atom on average, and a compound carries its elements' errors in proportion.", "A label such as Ca1 counts that element's sites, in the structure's order.", "The formation energy is relative to fcc Ca, fcc Pt and O₂ molecules.", "Our list of phases has no other structure of this formula, so none was compared.", "In our tests on compounds of Rh, Ir, Pd, Pt or Au with oxygen or a halogen, the gap in r²SCAN was typically 30 to 50% narrower than HSE06's, which may itself be too wide."], "structure": {"cell": {"a": 9.317, "c": 11.209}, "sites": [["Ca", "6a", 0, 0, 0.25], ["Ca", "18e", 0.3635, 0, 0.25], ["Pt", "6b", 0, 0, 0], ["O", "36f", 0.0334, 0.1923, 0.3951]], "relaxed_in": "r²SCAN", "before_relaxation": {"source": "a measured one from the Crystallography Open Database", "space_group": "R-3c", "cell": {"a": 9.332, "c": 11.264}, "sites": [["Ca", "6a", 0, 0, 0.25], ["Ca", "18e", 0.3646, 0, 0.25], ["Pt", "6b", 0, 0, 0], ["O", "36f", 0.0321, 0.1913, 0.3943]]}}, "values": {"formation_energy_eV_per_atom": -2.579, "energy_above_hull_meV_per_atom": 5, "cohesive_energy_eV_per_atom": 5.4, "band_gap_eV": 2.86, "gap_is_direct": false, "least_direct_gap_eV": 2.88, "density_g_per_cm3": 5.34, "volume_Å3_per_atom": 12.77, "magnetic_order": "none", "formation_energy_with_spin_orbit_eV_per_atom": -2.586, "band_gap_with_spin_orbit_eV": 2.8, "least_direct_gap_with_spin_orbit_eV": 2.82, "dimensions_of_bonding": 3, "is_polar": false, "nearest_neighbours_Å": {"Pt–O": 2.03, "Ca–O": 2.32}, "neighbours": {"Ca1": "6 O at 2.32 Å [distorted CaO₆ trigonal prism]", "Ca2": "8 O at 2.40 to 2.73 Å", "Pt": "6 O at 2.03 Å [PtO₆ octahedron]", "O": "1 Pt at 2.03 Å and 5 Ca at 2.32 to 2.73 Å"}, "shortest_distances_of_other_pairs_Å": {"Ca–Pt": 2.8, "Ca–Ca": 3.39}, "lowest_mixture_of_other_formulas": [{"formula": "Ca6PtO8", "space_group": "Fm-3m", "share_of_atoms": 0.682, "formation_energy_eV_per_atom": -2.756, "structure_is_by_analogy": true}, {"formula": "Ca2PtO4", "space_group": "Pbam", "share_of_atoms": 0.318, "formation_energy_eV_per_atom": -2.213, "structure_is_from": "OQMD"}], "energy_above_that_mixture_meV_per_atom": 5}, "measured": ["Measured at 296 K: a = 9.332 Å and c = 11.264 Å (Claridge et al., Acta Crystallographica C, 1997; COD 2006774). The relaxed volume is 0.8% smaller. In the measured cell, the relaxed fractional coordinates put every atom within 0.02 Å of its measured place.", "Measured: volume 12.87 Å³/atom (296 K, diffraction)."], "notes_on_the_results": {"notes": ["Through its 6 O, Ca1 shares faces with 2 Pt, edges with 9 Ca, and corners with 6 Ca (Ca–O–Ca 165°). Through its 8 O, Ca2 shares faces with 4 Ca and 2 Pt, edges with 7 Ca, and corners with 6 Ca and 2 Pt. Through its 6 O, Pt shares faces with 8 Ca, and corners with 6 Ca.", "The relaxed crystal is itself among the listed phases, one from the Materials Project, and the Materials Project or the COD lists a sample in its space group.", "No moments survive from a start with parallel spins.", "The band gap is indirect, from the zone-boundary point k = (0.5, 0.5, 0) to Γ. The least direct gap lies at Γ. Here k is in the reciprocal axes of the conventional cell."]}, "run_times": {"relaxation_and_ground_state": ["r²SCAN single point, 3 runs (22 atoms): from 6 s (3×3×3 k-mesh) to 14 s (128 k-points) on 4 vCPUs (AMD EPYC), summing to 34 s.", "r²SCAN relaxation (22 atoms, 32 k-points, 5 steps): 13 s on 4 vCPUs (AMD EPYC).", "r²SCAN single point with band energies (22 atoms, 32 k-points, bands at 42 k-points): 7 s on 16 vCPUs (AMD EPYC).", "r²SCAN single point with band energies, 2 runs (22 atoms, 32 k-points): 7 s (bands at 6 k-points) and 18 s (bands at 21 k-points) on 4 vCPUs (AMD EPYC).", "r²SCAN+SOC single point with band energies (22 atoms, 3×3×3 k-mesh, bands at 9 k-points): 11 s on 16 vCPUs (AMD EPYC).", "Together these used 9.6 vCPU-minutes."]}}